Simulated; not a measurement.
{"formula": "Cs3CaCe2S6", "space_group": "C2/m", "property": "magnetic ground state among collinear orders", "method": {"name": "r²SCAN+rVV10", "program": "dft", "known_error": "On compounds of Ce, Yb and the actinides in our tests, it told rightly whether a magnet has a net moment or is an antiferromagnet in 29 of 41, and gave moments to 30 of 43 that have no magnetic order. Its competing phases and elements may have used any of our builds. Put on one zero, their energies agreed within 0.13 meV per atom in nine of ten, but about one magnetic run in fifty ended in another state."}, "notes": ["The moments are spins alone, and a site's is that within a sphere whose radius is about 0.4 of its atom's shortest bond.", "r²SCAN leaves the 4f electron of trivalent Ce at the Fermi level, which can make an insulator a metal. A partly filled 4f shell has several states in r²SCAN, and a calculation can end in one that is up to 0.1 eV per atom above the lowest.", "r²SCAN+rVV10 can give a metal moments that are too large, or that the real one lacks, and can choose the wrong order.", "The moment on Ce is the spin alone, without the orbital moment, which opposes the spin and is usually larger."], "caution": "Some of these results are doubtful; see the notes after them.", "values": {"magnetic_order": "antiferromagnetic", "kind_of_order_is_decided_in_this_method": false, "net_moment_μB_per_formula_unit": 0.0, "site_moments_μB": {"Ce": [0.56, -0.56]}, "list_of_orders": [{"order": "the ground state's order (spins opposed in 1/3 of the Ce–Ce pairs at 4.18 Å and none at 8.35 Å)", "energy_meV_per_magnetic_atom": -64}, {"order": "spins opposed in 1/3 of the Ce–Ce pairs at 4.18 Å and all at 8.35 Å", "energy_meV_per_magnetic_atom": -64}, {"order": "spins opposed in 2/3 of the Ce–Ce pairs at 4.18 Å and none at 8.35 Å", "energy_meV_per_magnetic_atom": -63}, {"order": "spins opposed in 2/3 of the Ce–Ce pairs at 4.18 Å and all at 8.35 Å", "energy_meV_per_magnetic_atom": -63}, {"order": "parallel spins", "energy_meV_per_magnetic_atom": 0}, {"order": "spins opposed in all of the Ce–Ce pairs at 4.18 Å and all at 8.35 Å", "energy_meV_per_magnetic_atom": 3.5}]}, "structure": {"cell": {"a": 7.244, "b": 12.537, "c": 8.351, "beta": 106.76}, "sites": [["Cs", "2a", 0, 0, 0], ["Cs", "4g", 0, 0.3375, 0], ["Ca", "2d", 0, 0.5, 0.5], ["Ce", "4h", 0, 0.167, 0.5], ["S", "4i", 0.2192, 0, 0.6831], ["S", "8j", 0.2327, 0.3287, 0.6852]], "relaxed_in": "r²SCAN+rVV10", "starting_structure": "a calculated one from the Alexandria database"}, "ground_state": {"method": "r²SCAN+rVV10", "program": "dft", "energy_above_hull_meV_per_atom": 0}, "notes_on_the_results": {"notes": ["By their coarse meshes of k-points, the list's energies can be several meV off.", "The magnetic order is undecided, since the states that were compared may fill their orbitals differently. The values are for the one that ends lowest. Spins are opposed in 1/3 of the Ce–Ce pairs at 4.18 Å. The spins form (110) layers 2.0 to 4.0 Å apart, two up and two down.", "This is the lowest state found from 13 collinear starts. The list's distances and energies, per Ce, are from rougher runs with fewer k-points, on the structure relaxed from parallel spins. With the full k-points, and relaxed only where that promised a gain, this state lies 64 meV per Ce below parallel spins. Relaxing this order promised next to no gain, so its structure is the one to which the parallel start relaxed. The list leaves out further states, from +1.1 up.", "In our runs on such 4f spins, the parallel order and the best opposed one mostly lie within a few meV, so a difference this large probably comes from another filling of the 4f orbitals. So the order is in doubt.", "The ground state's Fermi level lies less than 0.1 eV above a gap of about 1.3 eV, with 2 electrons between them for every 24 atoms, and less than 0.1 eV below a gap of about 0.6 eV, with 2 holes between them for every 24 atoms."]}}